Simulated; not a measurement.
{"formula": "Si", "space_group": "Pbam", "property": "spin–orbit splittings at the band edges", "method": {"name": "r²SCAN with spin–orbit coupling", "program": "dft", "known_error": "In our tests on 11 semiconductors with no atom heavier than tellurium, r²SCAN's split-off energies were typically 5% under the measured ones (in Carrier and Wei, arXiv:cond-mat/0403409), while its gaps are usually too narrow, and its spin splittings have had only one test against measurement (Sakano et al., arXiv:1205.3005)."}, "notes": ["The bands, and so the gap, were made self-consistent with spin–orbit coupling, with no atom moved.", "The crystal has an inversion, which with time reversal keeps every level twofold, so no band's spins are split.", "Coordinates of k are in the reciprocal axes of the conventional cell.", "The remaining notes are on the crystal's structure and ground state.", "The gap in r²SCAN is typically 20 to 30% too narrow, by our tests."], "structure": {"cell": {"a": 7.296, "b": 11.94, "c": 3.843}, "sites": [["Si", "4g", 0.0271, 0.1755, 0], ["Si", "4g", 0.1946, 0.3444, 0], ["Si", "4h", 0.1059, 0.0732, 0.5], ["Si", "4h", 0.1409, 0.4552, 0.5]], "relaxed_in": "r²SCAN", "starting_structure": "a calculated one from the Open Quantum Materials Database"}, "values": {"r²SCAN_gap_without_the_coupling_eV": 1.14, "r²SCAN_gap_with_the_coupling_eV": 1.14, "valence_top_at": "near k = (0.36, 0, 0)", "conduction_bottom_at": "Γ", "valence_spin_splitting_meV": 0, "valence_spin_splitting_coefficient_α_eV_Å": 0, "conduction_spin_splitting_meV": 0, "conduction_spin_splitting_coefficient_α_eV_Å": 0}, "measured": ["Measured on Si (crystalline, Fd-3m): band gap 1.1 eV.", "Measured on Si (cubic, Fd-3m): band gap 1.12 eV (298 K).", "Measured on Si (phase not stated): band gap 1.1 eV (indirect, bulk)."], "ground_state": {"method": "r²SCAN", "program": "dft", "energy_above_hull_meV_per_atom": 75, "magnetic_order": "none"}, "notes_on_the_results": {"notes": ["Without the coupling, neither edge is a threefold level that lies clear of the other bands, so no split-off energy is given.", "The remaining notes are on the crystal's structure and ground state.", "The crystal lies 75 meV per atom above another structure of this formula, a measured one (COD 4104917) in space group Fd-3m."]}, "run_times": {"this_property": ["r²SCAN+SOC single point with band energies (16 atoms, 24 k-points, with a search for the band edges over many further k-points): 15 s on 16 vCPUs (AMD EPYC)."]}}